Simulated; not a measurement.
{"formula": "Sr2NbN3", "space_group": "C2/c", "property": "point defect", "of": {"defect": "Ti on Nb's site"}, "method": {"name": "HSE06 supercell at one k-point, with the atoms held where r²SCAN left them after a search in PBEsol, and corrected for its size", "program": "VASP 6.6.1, with our DFT code for the band gap and the permittivities, and pydefect 0.10.1 for the correction"}, "notes": ["Charges from +3 to −1 were calculated, in a supercell of 72 atoms whose images lie 10.6 Å apart. There, at one mean-value k-point, away from Γ, VASP relaxed 17 defect structures with PBEsol, and then, with r²SCAN, the best at each charge that the defect held. A relaxation stops, often at its first step in the second functional, once it is predicted to gain under 4 meV more in the first or 8 meV in the second, and that gain is counted. One that runs out of steps may have up to 50 meV left. The size correction (after Kumagai and Oba) uses a static permittivity of 13.2 to 16.3 by axis.", "Where Ti has a partly filled d or f shell, its levels are less sure, since its structures and spins come from semilocal functionals, and a hybrid too can misplace such a shell.", "This Ti has no valence electron left to give once the defect's charge is −1, so at +3 the further holes are on the host's atoms. Only the nearest neighbours are listed, so longer bonds may be left out.", "The remaining notes are on the crystal's structure and ground state.", "The gap in r²SCAN is typically 20 to 30% too narrow, by our tests."], "caution": "Some of these results are doubtful; see the notes after them.", "values": {"host_band_gap_eV": 3.36, "stable_charges": null, "transition_levels": [{"charges": "+3/+2", "above_valence_band_eV": 0.5, "below_conduction_band_eV": 2.86}, {"charges": "+2/-1", "above_valence_band_eV": null, "below_conduction_band_eV": null}]}, "structure": {"cell": {"a": 6.022, "b": 11.237, "c": 12.567, "beta": 92.53}, "sites": [["Sr", "8f", 0.2301, 0.1157, 0.4227], ["Sr", "8f", 0.2414, 0.2017, 0.8578], ["Nb", "8f", 0.2333, 0.4987, 0.3368], ["N", "4e", 0, 0.5874, 0.25], ["N", "4e", 0, 0.998, 0.25], ["N", "8f", 0.1669, 0.338, 0.3749], ["N", "8f", 0.2097, 0.0929, 0.0406]], "relaxed_in": "r²SCAN", "starting_structure": "a calculated one from the Materials Project"}, "ground_state": {"method": "r²SCAN", "program": "our DFT code", "energy_above_hull_meV_per_atom": 0, "magnetic_order": "none"}, "notes_on_the_results": {"notes": ["VASP then ran HSE06 on six of the defect's structures and on the perfect cell, with the atoms held. Those are the states that were stable in r²SCAN or might become so, with any other spin that lay lowest in PBEsol but that neither of the two could hold, and the hybrid hasn't tested any other charge. The valence-band top is the perfect cell's highest level, moved by r²SCAN's step from its k-point to the true top, and the gap of 3.4 eV is HSE06's by our DFT code.", "The study in r²SCAN has these doubts. The closed shell at a charge of +1 came out unstable beside a stable open one, from whose structure it wasn't started. So a lower form or spin of it may have been missed, and its energy and levels aren't settled. The hybrid ran only on its structures, so a level beside a charge of +1 isn't settled here either.", "As the Fermi level rises through the gap, the defect's charge seems to go from +3 to +2, then −1. (+3/+2) lies 0.50 eV above the valence-band top and 2.86 eV below the conduction-band bottom. (+2/−1) isn't settled, and came out 0.78 eV above the valence-band top and 2.58 eV below the conduction-band bottom. It takes more than one electron at once (negative U), and there the charge +1 lies 0.98 eV higher and 0 lies 0.11 eV higher.", "Counting from the valence-band top, the study from r²SCAN's energies, in the same gap, has (+3/+2) at 0.42 eV; (+2/0) at 0.66 eV; (0/−1) at 0.77 eV. Not all of that study's levels are settled.", "At a charge of −1, it has 4 N at 1.87 to 1.99 Å, where Nb had 4 N at 1.89 to 2.01 Å. At a charge of +2, with one unpaired electron and 84% of the atoms' spin on two N, it has 5 N at 1.94 to 2.12 Å, where Nb had 4 N at 1.89 to 2.01 Å, and lies 0.4 Å off the site, and 2 N atoms have moved 1.8 to 2.3 Å off their sites, and two N have formed a bond of 1.33 Å. At a charge of +3, it has 5 N at 1.88 to 2.04 Å, where Nb had 4 N at 1.89 to 2.01 Å, and lies 0.6 Å off the site, and 2 N atoms have moved 1.2 to 1.4 Å off their sites, and two N have formed a bond of 1.27 Å.", "At a charge of +3, HSE06 leaves a force of 1.1 eV/Å, net of any in the perfect cell, on an atom, so that state might gain up to some tenths of an eV by relaxing.", "HSE06 often makes so wide a gap too narrow, by a few tenths of an eV or, in the widest, by over 2 eV, so levels may lie further from one edge or both than is given, and one just inside the true gap may be missed.", "The remaining notes are on the crystal's structure and ground state.", "Learned potentials relaxed some other structures of this formula and put them higher, and DFT didn't calculate them, so one may still be lower."], "on_the_method": {"known_error": "Only two deep acceptors' levels were checked, which were 0.06 and 0.13 eV deeper than measured."}}, "run_times": {"this_property": ["Our DFT code, r²SCAN single point (24 atoms, 24 k-points): 12 s on 4 vCPUs (AMD EPYC).", "Our DFT code, HSE06 single point with band energies (24 atoms, 24 k-points, bands at 6 k-points): 3.8 min on 16 vCPUs (AMD EPYC).", "Our DFT code, r²SCAN single point with band energies (24 atoms, 50 k-points, bands at 4 k-points): 10 s on 16 vCPUs (AMD EPYC).", "Our DFT code, r²SCAN DFPT Γ-point phonons, permittivity and Born charges with their ground state (24 atoms, 40 k-points, further k-points of its own for the field's response): 2.0 min on 16 vCPUs (AMD EPYC).", "pydefect, finite-size charge corrections, 28 runs: 2 to 5 s each on 4 vCPUs (AMD EPYC), summing to 81 s.", "Its runs, timed or not, include those on the perfect crystal, and the semilocal search for the defect's structures."]}}